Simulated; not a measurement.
{"material": "amorphous SiO₂/largely crystalline HfO₂ with an oxide layer of 75% Sc and 25% V", "family": "dipole layers between amorphous silica and largely crystalline hafnia", "design": {"dopant": "V", "codopant": "Sc", "share": 75}, "added_cations_1e14_per_cm2": {"Sc": 5.44, "V": 1.81}, "method": "Learned potentials made this structure. NEP89 quenched the two films, and PET-MAD relaxed them, and then, with every mass set to 25 u, melted the middle of the stack at 5000 K, held it at 3200 K for 4.5 ps, cooled it to 1400 K in 9 ps and then to 100 K, and relaxed it. r²SCAN at 500 eV (PAW, Γ point, dipole correction) then relaxed it for up to 12 steps, towards 0.12 eV/Å. Atoms tagged 0 stayed where the potentials put them, and those tagged 2 moved as one body. The undoped stacks' and crystalline oxides' values were calculated beforehand in the DFT code, with the same PAW files. A threshold shift is the vacuum step of a blank, which is the same stack with a layer of HfO₂, less this stack's.", "check_against_measurements": "This method missed its check: for six elements, differences between mean shifts were 0.32 V off, where 0.25 was allowed and predicting no change gives 0.44. That supports a large change's direction, and not its size. The other quantities are unchecked. Measured with Sc alone, in other stacks: −0.05 V for a whole film of its oxide, with fixed charge taken out (Adachi et al., ECS Transactions 11(4), 157, 2007). No measured shift was compared for V.", "limits": "There is no silicon channel, gate metal or fixed charge, and the layer was put at the interface by hand. The potentials have no explicit long-range electrostatics. PET-MAD's energies favour large dipoles more than r²SCAN's do, so it probably exaggerates differences between layers. The slab's free faces can set its gap. The melt's height is fixed by an assumed volume for each oxide, which the added thickness mostly repeats.", "note": "This is one small glass. Its step scatters from glass to glass by 0.6 to 1.2 V, depending on the layer, so only the mean of many is a prediction. A state's shares are as the DFT code divides it among the atoms, and another division would give other shares.", "zero_of_the_shifts": "The blank only adds HfO₂ to HfO₂, which should shift nothing, yet its vacuum step lies 0.26 ± 0.05 V from that of the stack with no layer, for an unknown cause. So the zero of these shifts is unsure by about that much, and those from the blank were mostly more negative than the measured ones. This layer's mean shift is negative from the blank and positive from the stack with no layer, so the calculation doesn't show which way it moves a threshold.", "threshold_shift_of_all_cells_V": {"mean": -0.195, "standard_error": 0.083, "cells": 126, "mean_from_the_stack_with_no_layer": 0.074}, "r2SCAN": {"vacuum_step_hafnia_less_silica_eV": -1.363, "slab_gap_eV": 1.774, "highest_filled_state_shares": {"Si": 0.05, "O": 0.93, "Hf": 0.0, "V": 0.0, "Sc": 0.02}, "lowest_empty_state_shares": {"Si": 0.02, "O": 0.26, "Hf": 0.0, "V": 0.72, "Sc": 0.01}, "threshold_shift_V": -0.719, "largest_force_left_eV_per_angstrom": 0.052, "dopants": {"Sc": {"effective_coordination_number": 4.86, "oxygen_bond_angstrom": 2.072, "share_of_its_oxygens_on_Si": 0.46, "share_of_its_oxygens_on_Hf": 0.58}, "V": {"effective_coordination_number": 3.88, "oxygen_bond_angstrom": 1.713, "share_of_its_oxygens_on_Si": 0.38, "share_of_its_oxygens_on_Hf": 0.38}}, "Si_O_Si_bridges": 40, "oxygens_on_one_Si": 16, "O_O_bonds": 0}, "structure_from_the_learned_potentials": {"cell_angstrom": [10.5, 10.5, 29.0], "elements": "Si Si Si O O Si O Si O O O O O Si O Si O Si O O O Si O O Si O O O O O Si Si Si O Si Si O Si O O O O Si O Si O O O O O Si Si O O O Si Si O O O Si O O Si O O O O O O O O Hf O O O Hf O O O O O O O O O O O Hf Hf O O O O Hf O Hf Hf Hf Hf Hf O O O O Hf O Hf O Hf Hf O O O O Hf O O Hf O Hf Hf Hf O O Hf Hf O Hf Hf O O O O Hf O O O O O O O O O O O V Sc O Sc O O O Sc Sc Sc O Sc V O O O O O O O", "tags": "1000001001111010101000100000111111001100000110100011111111101111011010001222122122122221111112211121212112121222112111222112211122122121112212211111111111111111111111", "positions_angstrom": [[9.083, 4.999, 14.891], [4.351, 6.326, 8.861], [2.448, 8.462, 8.012], [2.838, 4.144, 6.172], [7.627, 9.33, 5.314], [5.653, 1.527, 7.762], [4.956, 0.929, 9.071], [7.677, 0.293, 6.009], [6.146, 0.677, 6.442], [4.589, 2.42, 14.913], [10.002, 5.128, 16.238], [4.134, 6.034, 10.456], [4.039, 6.911, 14.24], [7.079, 5.138, 6.115], [6.418, 7.519, 16.073], [1.261, 4.443, 6.422], [2.792, 3.876, 10.248], [0.442, 7.311, 6.363], [3.319, 0.352, 10.885], [1.574, 8.473, 6.629], [0.241, 3.421, 5.621], [9.214, 2.897, 5.937], [7.522, 5.27, 15.245], [8.537, 1.519, 5.278], [8.112, 7.9, 5.944], [5.745, 7.101, 8.703], [7.882, 7.853, 7.565], [10.353, 6.924, 7.814], [0.374, 3.029, 10.15], [1.203, 9.78, 11.757], [9.817, 6.884, 9.377], [0.921, 8.422, 10.92], [10.103, 4.239, 10.903], [10.477, 5.608, 10.087], [7.291, 6.694, 8.554], [4.309, 4.074, 6.851], [5.767, 4.764, 16.843], [6.773, 6.022, 16.492], [3.362, 9.729, 8.36], [4.557, 2.524, 7.163], [8.149, 4.062, 5.553], [8.451, 0.153, 7.427], [8.473, 1.536, 8.295], [9.98, 8.274, 10.217], [3.378, 0.607, 9.286], [7.405, 5.312, 7.706], [1.824, 8.262, 9.566], [3.285, 7.091, 7.926], [7.002, 2.208, 8.365], [9.685, 7.836, 5.51], [3.563, 8.509, 14.446], [0.489, 6.012, 12.988], [8.249, 6.611, 9.786], [5.441, 3.616, 10.92], [0.432, 4.562, 12.297], [3.08, 1.84, 14.796], [2.674, 10.306, 12.263], [8.639, 1.36, 9.869], [2.705, 0.899, 13.456], [4.376, 4.826, 8.285], [4.101, 4.473, 11.041], [9.108, 3.481, 14.412], [7.435, 9.466, 14.145], [1.669, 3.291, 9.232], [0.984, 4.418, 8.042], [2.316, 1.791, 8.806], [3.398, 9.001, 12.903], [9.368, 2.627, 7.535], [1.889, 2.931, 14.685], [7.318, 6.586, 5.38], [1.026, 5.926, 5.784], [5.529, 4.662, 5.925], [1.366, 9.924, 19.708], [3.834, 6.43, 21.899], [6.321, 1.183, 23.658], [3.834, 9.929, 21.901], [6.593, 2.822, 19.435], [6.364, 6.43, 21.702], [1.116, 6.426, 21.723], [1.564, 5.909, 14.26], [6.32, 4.681, 23.656], [3.522, 1.176, 23.719], [2.527, 1.152, 19.708], [8.761, 8.177, 23.722], [1.076, 4.676, 23.679], [6.321, 8.186, 23.652], [9.09, 2.923, 21.907], [10.351, 1.058, 16.335], [6.569, 9.903, 19.492], [6.49, 9.504, 15.977], [5.225, 8.309, 20.093], [0.008, 4.686, 20.079], [10.329, 8.261, 16.441], [6.363, 9.936, 21.698], [2.373, 6.427, 23.302], [8.086, 2.982, 17.786], [1.367, 6.474, 19.67], [9.304, 4.638, 18.358], [10.208, 1.174, 22.202], [9.418, 1.342, 18.2], [7.614, 9.928, 23.286], [10.434, 8.216, 20.059], [1.118, 9.928, 21.721], [5.228, 1.134, 19.971], [2.551, 4.827, 19.715], [2.372, 2.925, 23.302], [3.03, 3.014, 18.093], [10.205, 4.674, 22.204], [2.188, 8.455, 15.331], [7.614, 6.427, 23.289], [2.373, 9.927, 23.303], [9.09, 9.925, 21.905], [7.795, 1.095, 19.535], [7.718, 8.09, 19.644], [6.365, 2.926, 21.699], [1.531, 2.996, 19.626], [5.222, 4.511, 19.788], [7.769, 4.636, 19.741], [7.613, 2.924, 23.288], [3.521, 8.177, 23.718], [4.952, 4.679, 22.183], [3.895, 4.899, 18.047], [6.57, 6.365, 19.615], [1.118, 2.921, 21.72], [3.836, 2.928, 21.903], [9.28, 8.247, 18.274], [3.817, 1.098, 18.099], [7.138, 1.094, 15.443], [4.951, 8.181, 22.18], [4.953, 1.179, 22.182], [2.554, 9.778, 17.991], [1.077, 8.178, 23.679], [8.76, 4.674, 23.72], [10.42, 6.452, 18.246], [10.206, 8.177, 22.204], [5.088, 6.612, 18.279], [0.006, 1.246, 20.026], [10.443, 9.966, 18.264], [1.077, 1.178, 23.679], [8.763, 1.173, 23.721], [0.122, 3.028, 18.178], [9.091, 6.426, 21.91], [3.52, 4.678, 23.717], [5.232, 9.88, 17.886], [3.688, 4.632, 12.697], [3.441, 4.894, 15.823], [7.844, 0.6, 13.836], [1.162, 9.945, 16.443], [0.991, 7.231, 12.069], [0.966, 6.704, 16.291], [7.856, 9.69, 17.632], [2.514, 6.542, 17.782], [2.488, 8.158, 19.948], [7.244, 2.527, 10.82], [3.904, 8.228, 18.513], [6.194, 2.865, 15.954], [2.831, 0.921, 16.154], [0.034, 2.204, 14.702], [3.269, 5.372, 14.238], [4.673, 9.39, 15.186], [7.085, 1.348, 12.538], [9.518, 0.77, 13.689], [7.84, 6.23, 17.76], [5.526, 2.255, 17.717], [8.57, 3.919, 11.147], [9.611, 6.163, 13.849]]}, "structure_after_r2SCAN": {"cell_angstrom": [10.5, 10.5, 29.0], "elements": "Si Si Si O O Si O Si O O O O O Si O Si O Si O O O Si O O Si O O O O O Si Si Si O Si Si O Si O O O O Si O Si O O O O O Si Si O O O Si Si O O O Si O O Si O O O O O O O O Hf O O O Hf O O O O O O O O O O O Hf Hf O O O O Hf O Hf Hf Hf Hf Hf O O O O Hf O Hf O Hf Hf O O O O Hf O O Hf O Hf Hf Hf O O Hf Hf O Hf Hf O O O O Hf O O O O O O O O O O O V Sc O Sc O O O Sc Sc Sc O Sc V O O O O O O O", "tags": "1000001001111010101000100000111111001100000110100011111111101111011010001222122122122221111112211121212112121222112111222112211122122121112212211111111111111111111111", "positions_angstrom": [[9.083, 5.12, 14.575], [4.351, 6.326, 8.861], [2.448, 8.462, 8.012], [2.838, 4.144, 6.172], [7.627, 9.33, 5.314], [5.653, 1.527, 7.762], [4.941, 0.929, 9.055], [7.677, 0.293, 6.009], [6.146, 0.677, 6.442], [4.671, 2.526, 14.557], [10.001, 5.327, 15.905], [4.096, 6.043, 10.436], [4.04, 7.005, 13.952], [7.079, 5.138, 6.115], [6.415, 7.663, 15.732], [1.261, 4.443, 6.422], [2.786, 3.842, 10.188], [0.442, 7.311, 6.363], [3.17, 0.539, 10.778], [1.574, 8.473, 6.629], [0.241, 3.421, 5.621], [9.214, 2.897, 5.937], [7.529, 5.446, 14.874], [8.537, 1.519, 5.278], [8.112, 7.9, 5.944], [5.745, 7.101, 8.703], [7.882, 7.853, 7.565], [10.353, 6.924, 7.814], [0.378, 2.99, 10.099], [1.114, 9.824, 11.681], [9.807, 6.866, 9.367], [0.902, 8.454, 10.856], [10.129, 4.21, 10.852], [10.495, 5.601, 10.073], [7.291, 6.694, 8.554], [4.309, 4.074, 6.851], [5.888, 4.903, 16.57], [6.827, 6.185, 16.154], [3.362, 9.729, 8.36], [4.557, 2.524, 7.163], [8.149, 4.062, 5.553], [8.451, 0.153, 7.427], [8.473, 1.536, 8.295], [9.948, 8.254, 10.21], [3.342, 0.657, 9.187], [7.405, 5.312, 7.706], [1.786, 8.3, 9.512], [3.285, 7.091, 7.926], [7.002, 2.208, 8.365], [9.685, 7.836, 5.51], [3.606, 8.609, 14.161], [0.574, 6.018, 12.79], [8.247, 6.58, 9.78], [5.453, 3.644, 10.771], [0.535, 4.505, 12.217], [3.133, 2.031, 14.545], [2.568, 10.42, 12.126], [8.661, 1.372, 9.858], [2.51, 1.003, 13.333], [4.376, 4.826, 8.285], [4.102, 4.46, 10.934], [9.108, 3.574, 14.185], [7.538, 9.565, 13.873], [1.658, 3.279, 9.17], [0.984, 4.418, 8.042], [2.294, 1.821, 8.643], [3.423, 9.15, 12.641], [9.368, 2.627, 7.535], [2.002, 3.182, 14.433], [7.318, 6.586, 5.38], [1.026, 5.926, 5.784], [5.529, 4.662, 5.925], [1.439, 10.113, 19.323], [3.935, 6.628, 21.515], [6.422, 1.382, 23.274], [3.935, 10.128, 21.517], [6.692, 3.007, 19.046], [6.464, 6.628, 21.317], [1.217, 6.624, 21.338], [1.606, 5.969, 14.092], [6.421, 4.88, 23.272], [3.622, 1.374, 23.335], [2.607, 1.329, 19.36], [8.862, 8.376, 23.338], [1.176, 4.875, 23.294], [6.422, 8.385, 23.267], [9.191, 3.121, 21.523], [10.449, 1.261, 15.913], [6.656, 10.087, 19.12], [6.526, 9.637, 15.66], [5.31, 8.52, 19.708], [0.1, 4.879, 19.694], [10.372, 8.466, 16.078], [6.464, 10.135, 21.313], [2.474, 6.625, 22.918], [8.172, 3.184, 17.396], [1.462, 6.668, 19.297], [9.39, 4.831, 17.98], [10.309, 1.373, 21.818], [9.524, 1.566, 17.786], [7.715, 10.126, 22.902], [10.526, 8.423, 19.675], [1.218, 10.126, 21.337], [5.328, 1.329, 19.606], [2.64, 5.023, 19.386], [2.473, 3.124, 22.918], [3.133, 3.201, 17.784], [10.306, 4.873, 21.82], [2.231, 8.578, 15.032], [7.714, 6.626, 22.905], [2.473, 10.125, 22.918], [9.191, 10.124, 21.521], [7.888, 1.28, 19.11], [7.815, 8.274, 19.308], [6.466, 3.124, 21.315], [1.616, 3.184, 19.254], [5.316, 4.696, 19.45], [7.858, 4.833, 19.357], [7.714, 3.122, 22.904], [3.622, 8.375, 23.334], [5.053, 4.878, 21.798], [3.993, 5.081, 17.76], [6.672, 6.562, 19.246], [1.219, 3.12, 21.336], [3.937, 3.127, 21.519], [9.352, 8.442, 17.909], [3.905, 1.282, 17.773], [7.226, 1.214, 15.16], [5.052, 8.379, 21.796], [5.054, 1.378, 21.798], [2.62, 9.945, 17.632], [1.178, 8.377, 23.295], [8.86, 4.872, 23.336], [10.501, 6.654, 17.882], [10.307, 8.376, 21.82], [5.169, 6.795, 17.941], [0.095, 1.461, 19.632], [10.505, 10.181, 17.874], [1.178, 1.377, 23.295], [8.864, 1.372, 23.336], [0.225, 3.234, 17.779], [9.192, 6.625, 21.526], [3.621, 4.877, 23.333], [5.306, 10.075, 17.523], [3.732, 4.599, 12.576], [3.596, 4.987, 15.593], [7.913, 0.703, 13.565], [1.221, 10.138, 16.071], [1.143, 7.229, 11.918], [1.006, 6.899, 15.982], [7.898, 9.807, 17.269], [2.597, 6.725, 17.435], [2.578, 8.349, 19.592], [7.244, 2.587, 10.712], [3.969, 8.412, 18.135], [6.29, 3.022, 15.598], [2.907, 1.131, 15.897], [0.153, 2.381, 14.246], [3.317, 5.439, 14.036], [4.703, 9.516, 14.88], [6.996, 1.411, 12.353], [9.564, 0.944, 13.311], [7.923, 6.446, 17.385], [5.612, 2.429, 17.353], [8.6, 3.938, 11.129], [9.634, 6.237, 13.496]]}, "run_times": ["melt and quench of 2 cells with the learned potential PET-MAD, 64 runs (166 atoms): 2,687 to 6,491 s each on 4 vCPUs (AMD EPYC, Intel Xeon).", "r²SCAN relaxation, 128 runs (166 atoms): 112 to 1,077 s each on 16 vCPUs (AMD EPYC, Intel Xeon).", "HSE06 single point, 4 runs (166 atoms): 555 to 1,062 s each on 16 vCPUs (AMD EPYC, Intel Xeon)."]}